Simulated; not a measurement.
{"formula": "Ba3Mn2S7", "space_group": "I4/mmm", "property": "electric field gradients and quadrupole couplings", "method": {"name": "r²SCAN", "program": "dft", "known_error": "In our tests on 74 crystals, none a known magnet or with a U, 83 quadrupole couplings lay typically 10% from the measured ones, but small ones can be far off, and in four salts with nearly degenerate d orbitals Fe's Mössbauer splittings were mostly 1.6 to 3 times too large."}, "notes": ["The gradients are for atoms at rest. Vzz is the tensor's principal value of largest size. A coupling is the size of eQVzz/h, for the isotope's tabulated quadrupole moment Q (Stone, IAEA, INDC(NDS)-0833, 2021). A site's number counts its element's sites in the structure's order.", "The gradients are those of the magnetic state, whose order, uneven filling of the orbitals or slight distortion can give a site a gradient or an asymmetry that the structure's symmetry forbids. Where it makes a site's atoms differ, the largest is given. An NQR line leaves out the hyperfine field of that order, which would split it.", "The remaining notes are on the crystal's structure and ground state.", "Without a U, r²SCAN can turn an insulating sulfide or selenide with moments into a metal, as r²SCAN did GaV₄S₈ in our tests, though most such metals had no gap in HSE06 either.", "r²SCAN can give a metal moments that are too large, or that the real one lacks, and can choose the wrong order."], "caution": "Some of these results are doubtful; see the notes after them.", "structure": {"cell": {"a": 4.768, "c": 24.994}, "sites": [["Ba", "2a", 0, 0, 0], ["Ba", "4e", 0, 0, 0.1793], ["Mn", "4e", 0, 0, 0.3991], ["S", "2b", 0, 0, 0.5], ["S", "4e", 0, 0, 0.3059], ["S", "8g", 0, 0.5, 0.0916]], "relaxed_in": "r²SCAN", "starting_structure": "a calculated one from the Alexandria database"}, "values": {"sites": {"Ba1": {"Vzz_1e21_V_per_m2": -0.61, "asymmetry": 0.0, "isotope": "137Ba", "quadrupole_coupling_size_MHz": 3.47, "highest_NQR_line_MHz": 1.74}, "Ba2": {"Vzz_1e21_V_per_m2": -0.99, "asymmetry": 0.0, "isotope": "137Ba", "quadrupole_coupling_size_MHz": 5.68, "highest_NQR_line_MHz": 2.84}, "Mn": {"Vzz_1e21_V_per_m2": -0.32, "asymmetry": 0.0, "Vzz_axis": "along c (towards a neighbouring S)", "isotope": "55Mn", "quadrupole_coupling_size_MHz": 2.54, "highest_NQR_line_MHz": 0.763}, "S1": {"Vzz_1e21_V_per_m2": 7.94, "asymmetry": 0.0, "isotope": "33S", "quadrupole_coupling_size_MHz": 13.3, "highest_NQR_line_MHz": 6.66}, "S2": {"Vzz_1e21_V_per_m2": 7.97, "asymmetry": 0.0, "isotope": "33S", "quadrupole_coupling_size_MHz": 13.4, "highest_NQR_line_MHz": 6.69}, "S3": {"Vzz_1e21_V_per_m2": 11.8, "asymmetry": 0.04, "isotope": "33S", "quadrupole_coupling_size_MHz": 19.8, "highest_NQR_line_MHz": 9.88}}}, "ground_state": {"method": "r²SCAN", "program": "dft", "energy_above_hull_meV_per_atom": 80, "magnetic_order": "ferromagnetic", "kind_of_order_is_decided_in_this_method": false}, "notes_on_the_results": {"notes": ["At Mn, a coarser mesh of k-points changes the gradient by 7%.", "By Löwdin's projections, Mn's d orbitals hold 5.37 electrons, and dxy + dx²−y² − (dxz + dyz)/2 − dz² is +0.02, with z along the axis of Vzz. These counts move charge from anions to cations, so they compare only between sites with like neighbours, and to about 0.03 electron. A positive imbalance makes Vzz more positive, but uneven p orbitals, which aren't counted, often outweigh it.", "At Ba1, Ba2, S1, S2 and S3, a coarser mesh of k-points may change the gradient by up to a quarter, or by 0.04 × 10²¹ V/m² where it is small.", "The remaining notes are on the crystal's structure and ground state.", "The magnetic order is undecided, since the lowest states are too close to rank with confidence."]}, "run_times": {"this_property": ["r²SCAN single point with electric field gradients, 2 runs (12 atoms, spin-polarised): 21 s (324 k-points) and 28 s (675 k-points) on 16 vCPUs (AMD EPYC).", "r²SCAN single point (12 atoms, 324 k-points, spin-polarised): 26 s on 16 vCPUs (AMD EPYC).", "Together these used 20 vCPU-minutes."]}}